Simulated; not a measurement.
{"material": "amorphous SiO₂/largely crystalline HfO₂ with an oxide layer of 50% Ce and 50% Mg", "family": "dipole layers between amorphous silica and largely crystalline hafnia", "design": {"dopant": "Ce", "codopant": "Mg", "share": 50}, "added_cations_1e14_per_cm2": {"Ce": 3.63, "Mg": 3.63}, "method": "Learned potentials made this structure. NEP89 quenched the two films, and PET-MAD relaxed them, and then, with every mass set to 25 u, melted the middle of the stack at 5000 K, held it at 3200 K for 4.5 ps, cooled it to 1400 K in 9 ps and then to 100 K, and relaxed it. r²SCAN at 500 eV (PAW, Γ point, dipole correction) then relaxed it for up to 12 steps, towards 0.12 eV/Å. Atoms tagged 0 stayed where the potentials put them, and those tagged 2 moved as one body. The undoped stacks' and crystalline oxides' values were calculated beforehand in the DFT code, with the same PAW files. A threshold shift is the vacuum step of a blank, which is the same stack with a layer of HfO₂, less this stack's.", "check_against_measurements": "This method missed its check: for six elements, differences between mean shifts were 0.32 V off, where 0.25 was allowed and predicting no change gives 0.44. That supports a large change's direction, and not its size. The other quantities are unchecked. No measured shift was compared for Ce.", "limits": "There is no silicon channel, gate metal or fixed charge, and the layer was put at the interface by hand. The potentials have no explicit long-range electrostatics. PET-MAD's energies favour large dipoles more than r²SCAN's do, so it probably exaggerates differences between layers. The slab's free faces can set its gap. The melt's height is fixed by an assumed volume for each oxide, which the added thickness mostly repeats.", "note": "This is one small glass. Its step scatters from glass to glass by 0.6 to 1.2 V, depending on the layer, so only the mean of many is a prediction. A state's shares are as the DFT code divides it among the atoms, and another division would give other shares.", "zero_of_the_shifts": "The blank only adds HfO₂ to HfO₂, which should shift nothing, yet its vacuum step lies 0.26 ± 0.05 V from that of the stack with no layer, for an unknown cause. So the zero of these shifts is unsure by about that much, and those from the blank were mostly more negative than the measured ones.", "threshold_shift_of_all_cells_V": {"mean": -0.422, "standard_error": 0.064, "cells": 125, "mean_from_the_stack_with_no_layer": -0.147}, "r2SCAN": {"vacuum_step_hafnia_less_silica_eV": -1.459, "slab_gap_eV": 0.663, "highest_filled_state_shares": {"Si": 0.05, "O": 0.95, "Hf": 0.0, "Mg": 0.01, "Ce": 0.0}, "lowest_empty_state_shares": {"Si": 0.0, "O": 0.03, "Hf": 0.0, "Mg": 0.0, "Ce": 0.96}, "threshold_shift_V": 0.299, "largest_force_left_eV_per_angstrom": 0.079, "dopants": {"Ce": {"effective_coordination_number": 5.04, "oxygen_bond_angstrom": 2.226, "share_of_its_oxygens_on_Si": 0.33, "share_of_its_oxygens_on_Hf": 0.76}, "Mg": {"effective_coordination_number": 4.36, "oxygen_bond_angstrom": 2.027, "share_of_its_oxygens_on_Si": 0.75, "share_of_its_oxygens_on_Hf": 0.38}}, "Si_O_Si_bridges": 42, "oxygens_on_one_Si": 13, "O_O_bonds": 0}, "structure_from_the_learned_potentials": {"cell_angstrom": [10.5, 10.5, 29.0], "elements": "Si Si O O Si O Si O Si Si O O O O O O Si O O Si O O Si O O O O O Si O O O O Si O O Si Si O O Si O Si Si O O Si Si O O O O O O Si O O O O O O O Si O O Si O Si Si O O Si O O O O O O Hf O Hf O O O Hf O O O O O O O Hf O O Hf O O O Hf O Hf Hf Hf Hf O Hf O Hf Hf O Hf O O O O O Hf O O Hf Hf O O Hf Hf O O O O O O O O O Hf Hf O O O Hf O Hf Hf O O O O O Mg Mg Mg Ce Ce Ce O O Mg Ce O O O O O", "tags": "01010000111000011101111001001111111001100001110001010110001110011110111022211112211121111122122211112122122121122121211221212111121112221121111211111111111111111111", "positions_angstrom": [[4.026, 0.804, 6.098], [10.428, 3.201, 10.793], [7.85, 9.579, 5.252], [7.677, 7.095, 9.81], [6.425, 9.243, 6.01], [7.815, 1.216, 8.466], [9.622, 6.257, 5.927], [5.628, 2.714, 8.745], [5.366, 9.113, 10.166], [2.79, 2.676, 10.6], [1.12, 5.811, 12.025], [0.784, 2.546, 5.407], [5.471, 4.987, 5.458], [0.204, 5.222, 5.227], [9.85, 6.064, 7.546], [5.256, 7.862, 9.105], [6.512, 1.532, 9.493], [1.953, 10.026, 9.597], [6.724, 6.075, 7.519], [6.363, 6.634, 9.016], [10.42, 4.104, 9.458], [3.65, 3.994, 10.197], [9.087, 4.408, 13.278], [9.876, 7.841, 5.58], [8.093, 5.905, 5.418], [3.997, 9.143, 11.076], [2.8, 4.302, 5.346], [1.184, 4.244, 7.42], [7.002, 2.667, 13.942], [5.61, 0.109, 9.579], [1.028, 6.405, 9.429], [2.312, 1.998, 9.229], [10.019, 1.69, 10.794], [4.819, 4.096, 9.03], [5.681, 5.303, 9.661], [3.598, 0.368, 7.632], [8.024, 10.09, 8.376], [0.585, 6.892, 10.945], [7.726, 1.33, 13.486], [4.524, 2.376, 5.942], [1.084, 0.961, 5.71], [5.212, 10.276, 5.626], [9.383, 9.387, 5.822], [1.358, 10.041, 13.918], [9.559, 4.106, 11.804], [4.923, 0.276, 13.39], [1.238, 4.073, 5.808], [2.177, 0.593, 8.42], [4.113, 4.438, 7.599], [6.468, 8.675, 11.256], [6.049, 7.687, 5.611], [1.653, 8.056, 11.181], [2.629, 0.649, 5.23], [8.423, 9.609, 9.878], [4.264, 1.681, 13.071], [6.734, 9.429, 7.612], [9.28, 9.691, 7.427], [1.032, 0.646, 7.298], [7.003, 1.855, 10.941], [5.424, 2.754, 13.503], [3.551, 7.177, 13.683], [10.432, 10.447, 5.129], [4.257, 4.004, 6.042], [7.001, 6.304, 15.708], [1.751, 4.641, 14.59], [8.13, 8.331, 10.91], [2.641, 9.799, 14.952], [0.467, 5.274, 8.44], [2.396, 9.419, 11.014], [8.393, 9.243, 12.445], [1.515, 3.176, 11.5], [6.55, 6.152, 5.925], [5.428, 9.751, 23.059], [7.893, 8.332, 21.717], [2.878, 9.874, 23.172], [1.428, 6.423, 19.407], [6.788, 4.291, 18.059], [0.123, 1.246, 21.139], [2.699, 6.476, 17.714], [10.401, 9.902, 23.215], [9.729, 1.328, 22.862], [9.46, 6.332, 19.084], [0.122, 8.1, 21.125], [4.027, 6.589, 19.207], [9.496, 4.665, 22.73], [6.654, 1.366, 17.828], [0.477, 8.681, 13.979], [9.284, 4.466, 16.984], [9.002, 8.815, 18.245], [0.178, 4.747, 21.076], [2.989, 6.532, 23.1], [7.917, 4.48, 21.546], [7.733, 10.053, 17.376], [0.493, 2.991, 23.009], [8.362, 6.358, 23.19], [6.649, 9.936, 21.489], [9.416, 5.903, 13.819], [4.095, 1.263, 16.977], [6.6, 6.573, 19.513], [5.225, 8.236, 18.928], [5.457, 1.276, 21.254], [5.01, 1.113, 18.905], [4.132, 8.214, 22.611], [1.822, 2.987, 21.483], [5.175, 6.957, 15.213], [2.645, 8.241, 21.196], [1.534, 9.938, 21.566], [4.526, 2.955, 19.296], [4.184, 1.028, 22.863], [0.218, 1.342, 18.888], [7.976, 9.692, 15.441], [9.554, 8.007, 22.767], [0.302, 6.417, 23.071], [0.867, 9.969, 19.581], [2.723, 4.779, 21.256], [5.374, 4.899, 21.12], [5.71, 1.718, 23.871], [5.162, 4.808, 19.09], [0.525, 0.848, 14.11], [8.58, 2.937, 23.571], [6.858, 6.306, 21.673], [0.074, 4.616, 18.931], [7.968, 0.848, 22.141], [1.232, 5.12, 17.24], [4.252, 4.915, 22.765], [0.193, 8.127, 18.962], [5.84, 8.4, 14.132], [9.912, 3.548, 14.407], [4.022, 4.872, 17.314], [3.408, 2.992, 22.934], [3.922, 9.828, 18.696], [1.369, 2.978, 19.417], [6.488, 8.377, 17.393], [5.481, 6.744, 23.047], [2.662, 1.123, 21.342], [1.616, 6.442, 21.502], [8.035, 2.849, 17.391], [5.318, 8.309, 20.984], [5.94, 4.27, 23.551], [6.476, 9.994, 19.455], [2.742, 10.086, 16.951], [4.036, 7.702, 16.733], [0.023, 5.22, 15.558], [6.77, 2.785, 22.632], [4.593, 5.028, 14.654], [3.756, 1.774, 11.523], [7.529, 4.084, 13.374], [9.761, 7.018, 16.14], [1.395, 0.876, 17.369], [6.782, 10.095, 13.706], [1.13, 2.62, 13.937], [4.064, 9.063, 13.351], [9.004, 8.089, 14.281], [4.432, 3.253, 15.847], [2.94, 5.365, 12.998], [9.166, 1.046, 17.533], [3.106, 2.313, 14.048], [8.521, 0.875, 11.667], [7.923, 6.503, 17.558], [9.594, 7.463, 11.215], [2.206, 10.131, 12.466], [6.907, 2.808, 15.586], [9.33, 3.0, 19.055], [1.628, 8.304, 17.545]]}, "structure_after_r2SCAN": {"cell_angstrom": [10.5, 10.5, 29.0], "elements": "Si Si O O Si O Si O Si Si O O O O O O Si O O Si O O Si O O O O O Si O O O O Si O O Si Si O O Si O Si Si O O Si Si O O O O O O Si O O O O O O O Si O O Si O Si Si O O Si O O O O O O Hf O Hf O O O Hf O O O O O O O Hf O O Hf O O O Hf O Hf Hf Hf Hf O Hf O Hf Hf O Hf O O O O O Hf O O Hf Hf O O Hf Hf O O O O O O O O O Hf Hf O O O Hf O Hf Hf O O O O O Mg Mg Mg Ce Ce Ce O O Mg Ce O O O O O", "tags": "01010000111000011101111001001111111001100001110001010110001110011110111022211112211121111122122211112122122121122121211221212111121112221121111211111111111111111111", "positions_angstrom": [[4.026, 0.804, 6.098], [10.412, 3.163, 10.745], [7.85, 9.579, 5.252], [7.671, 7.071, 9.826], [6.425, 9.243, 6.01], [7.815, 1.216, 8.466], [9.622, 6.257, 5.927], [5.628, 2.714, 8.745], [5.376, 9.109, 10.157], [2.767, 2.672, 10.567], [1.096, 5.787, 11.997], [0.784, 2.546, 5.407], [5.471, 4.987, 5.458], [0.204, 5.222, 5.227], [9.85, 6.064, 7.546], [5.269, 7.856, 9.1], [6.518, 1.536, 9.488], [1.957, 10.009, 9.578], [6.724, 6.075, 7.519], [6.365, 6.62, 9.012], [10.417, 4.1, 9.443], [3.633, 3.988, 10.186], [9.046, 4.353, 13.204], [9.876, 7.841, 5.58], [8.093, 5.905, 5.418], [3.999, 9.109, 11.051], [2.8, 4.302, 5.346], [1.184, 4.244, 7.42], [6.956, 2.627, 13.848], [5.614, 0.111, 9.589], [1.048, 6.401, 9.42], [2.272, 2.01, 9.206], [10.039, 1.644, 10.757], [4.816, 4.092, 9.023], [5.676, 5.295, 9.663], [3.598, 0.368, 7.632], [8.024, 10.09, 8.376], [0.587, 6.888, 10.927], [7.707, 1.291, 13.438], [4.524, 2.376, 5.942], [1.084, 0.961, 5.71], [5.212, 10.276, 5.626], [9.383, 9.387, 5.822], [1.364, 10.014, 13.86], [9.509, 4.053, 11.733], [4.929, 0.241, 13.315], [1.238, 4.073, 5.808], [2.177, 0.593, 8.42], [4.113, 4.438, 7.599], [6.472, 8.676, 11.256], [6.049, 7.687, 5.611], [1.663, 8.037, 11.178], [2.629, 0.649, 5.23], [8.422, 9.602, 9.875], [4.252, 1.63, 12.987], [6.734, 9.429, 7.612], [9.28, 9.691, 7.427], [1.032, 0.646, 7.298], [7.024, 1.861, 10.93], [5.386, 2.736, 13.378], [3.543, 7.137, 13.639], [10.432, 10.447, 5.129], [4.257, 4.004, 6.042], [6.963, 6.204, 15.584], [1.74, 4.557, 14.476], [8.13, 8.318, 10.896], [2.648, 9.75, 14.88], [0.467, 5.274, 8.44], [2.404, 9.396, 10.983], [8.402, 9.216, 12.426], [1.496, 3.153, 11.49], [6.55, 6.152, 5.925], [5.333, 9.632, 22.936], [7.799, 8.213, 21.594], [2.784, 9.756, 23.05], [1.362, 6.306, 19.28], [6.75, 4.203, 17.956], [0.025, 1.14, 21.013], [2.64, 6.38, 17.615], [10.306, 9.783, 23.093], [9.635, 1.209, 22.74], [9.404, 6.219, 18.966], [0.022, 7.972, 20.998], [3.955, 6.482, 19.108], [9.402, 4.546, 22.607], [6.603, 1.287, 17.721], [0.507, 8.641, 13.904], [9.248, 4.359, 16.872], [8.943, 8.695, 18.111], [0.088, 4.63, 20.95], [2.895, 6.413, 22.977], [7.823, 4.361, 21.423], [7.669, 9.951, 17.291], [0.399, 2.872, 22.886], [8.268, 6.239, 23.068], [6.555, 9.817, 21.367], [9.396, 5.838, 13.747], [4.06, 1.161, 16.865], [6.52, 6.473, 19.392], [5.16, 8.124, 18.801], [5.363, 1.157, 21.131], [4.967, 1.01, 18.796], [4.038, 8.095, 22.488], [1.728, 2.868, 21.361], [5.148, 6.917, 15.146], [2.551, 8.122, 21.074], [1.44, 9.819, 21.443], [4.485, 2.855, 19.141], [4.09, 0.909, 22.74], [0.148, 1.227, 18.777], [7.948, 9.597, 15.372], [9.46, 7.888, 22.645], [0.208, 6.299, 22.949], [0.783, 9.851, 19.467], [2.628, 4.66, 21.133], [5.294, 4.766, 21.0], [5.616, 1.599, 23.748], [5.111, 4.71, 18.975], [0.516, 0.814, 14.056], [8.486, 2.819, 23.449], [6.764, 6.187, 21.55], [0.019, 4.499, 18.81], [7.874, 0.729, 22.019], [1.211, 4.992, 17.129], [4.158, 4.796, 22.642], [0.124, 8.013, 18.837], [5.797, 8.374, 14.095], [9.876, 3.467, 14.306], [3.985, 4.782, 17.196], [3.314, 2.873, 22.811], [3.867, 9.738, 18.612], [1.295, 2.864, 19.288], [6.433, 8.255, 17.263], [5.387, 6.625, 22.924], [2.568, 1.004, 21.219], [1.522, 6.323, 21.379], [7.991, 2.755, 17.294], [5.22, 8.212, 20.859], [5.846, 4.152, 23.428], [6.429, 9.88, 19.32], [2.698, 9.986, 16.881], [3.995, 7.632, 16.674], [0.004, 5.116, 15.468], [6.675, 2.666, 22.509], [4.552, 4.968, 14.577], [3.73, 1.738, 11.452], [7.485, 4.053, 13.306], [9.776, 6.921, 16.064], [1.349, 0.772, 17.278], [6.783, 10.031, 13.622], [1.116, 2.581, 13.781], [4.044, 9.037, 13.313], [9.043, 8.039, 14.224], [4.4, 3.167, 15.744], [2.941, 5.335, 12.909], [9.104, 0.937, 17.435], [3.1, 2.236, 13.989], [8.531, 0.835, 11.621], [7.883, 6.402, 17.444], [9.601, 7.458, 11.197], [2.212, 10.133, 12.418], [6.801, 2.755, 15.49], [9.25, 2.9, 18.951], [1.588, 8.205, 17.444]]}, "run_times": ["melt and quench of 2 cells with the learned potential PET-MAD, 64 runs (164 atoms): 2,116 to 5,305 s each on 4 vCPUs (AMD EPYC, Intel Xeon).", "r²SCAN relaxation, 128 runs (164 atoms): 418 to 20,547 s each on 16 vCPUs (AMD EPYC, Intel Xeon).", "HSE06 single point, 4 runs (164 atoms): 503 to 865 s each on 16 vCPUs (AMD EPYC, Intel Xeon)."]}